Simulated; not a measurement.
{"formula": "ZrCrSi", "space_group": "Pnma", "property": "altermagnetism and spin splitting", "method": {"name": "r²SCAN", "program": "dft", "known_error": "Its classing of a given order agreed with a second analysis for all 137 antiferromagnets in our tests, so it is as sure as the calculated order and structure."}, "notes": ["In the calculated order, spins are opposed in all of the Cr–Cr pairs at 2.72 Å and in none at 3.70 Å. The real crystal's pattern can be another.", "The remaining notes are on the crystal's structure and ground state.", "A real form can lie above another if it is made at high pressure or temperature. DFT can also misrank two forms, as r²SCAN puts rutile above anatase, and hcp Co above bcc.", "r²SCAN puts the magnetic metals Cr, Fe and Co too low in energy beside many of their compounds, so one that has been made can seem unstable, most of all where that element is among its competing phases.", "r²SCAN can give a metal moments that are too large, or that the real one lacks, and can choose the wrong order.", "r²SCAN's large moments on Cr made several metals' volumes over 5% too large in our tests."], "caution": "The crystal's structure or ground state is in some doubt; see the notes after the results.", "values": {"is_altermagnet": false, "largest_spin_moment_within_a_sphere_μB": 2.72, "best_other_order_less_best_altermagnet_meV_per_magnetic_atom": -309}, "structure": {"cell": {"a": 6.721, "b": 3.7, "c": 7.93}, "sites": [["Zr", "4c", 0.0324, 0.25, 0.1709], ["Cr", "4c", 0.1309, 0.25, 0.5586], ["Si", "4c", 0.2632, 0.25, 0.8643]], "relaxed_in": "r²SCAN", "starting_structure": "a calculated one from the Materials Project"}, "ground_state": {"method": "r²SCAN", "program": "dft", "energy_above_hull_meV_per_atom": 25, "magnetic_order": "antiferromagnetic"}, "notes_on_the_results": {"notes": ["It isn't an altermagnet, since an inversion takes one spin's atoms to the other's, which makes the two spins' bands the same at every k-point. Of the orders that were searched, the best altermagnet lies 309 meV per Cr higher. That compares the best order of each sort on the structure and k-points of the search's rougher runs, and so leaves out what each gains by relaxing.", "The remaining notes are on the crystal's structure and ground state.", "The crystal lies 25 meV per atom above another structure of this formula, one built by analogy with a form of ZrVSi, in space group P4/nmm."]}}